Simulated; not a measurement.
{"formula": "ZnMoO2", "space_group": "R-3m", "property": "Raman spectrum", "method": {"name": "harmonic modes at Γ, from force constants by displacements in r²SCAN+U", "program": "The DFT code, with our own scripts for the modes and their symmetries", "known_error": "In our tests on 8 metals, half of 23 measured Raman lines were met within 2.1%, but three were 13 to 15% off."}, "notes": ["Only a few kinds of bond are examined in naming a mode's motion, so it may also stretch others.", "The lines' areas aren't calculated.", "The magnetic order has less symmetry than the atoms, and the modes are averaged over its domains, so any splitting that it causes is left out.", "Scattering by magnons is left out.", "The k-points can move a metal's low modes far: in our tests a denser mesh raised one by half in one metal, and made a large imaginary one real in another.", "Wavevectors q are in the reciprocal axes of the conventional cell.", "The remaining notes are on the crystal's structure and ground state.", "A non-collinear magnetic order, of which none was calculated, may be lower.", "r²SCAN+U can choose the wrong magnetic order, or give one to a crystal that really has none."], "caution": "Some of these results are doubtful; see the notes after them.", "values": {"lines_allowed_by_symmetry": 2, "strongest_line_cm-1": null, "strongest_line_percent_of_area": null, "strongest_line_efficiency_1e-9_per_cm_per_sr": null, "total_efficiency_1e-9_per_cm_per_sr": null, "lines": [{"frequency_cm-1": 445, "symmetry": "Eg", "kinetic_energy_and_motion": "O 100%; stretches Mo–O"}, {"frequency_cm-1": 530, "symmetry": "A1g", "kinetic_energy_and_motion": "O 100%; stretches Zn–O and Mo–O"}], "optical_modes_by_where_symmetry_allows_them": {"Raman": "A1g + Eg", "infrared": "2A2u + 2Eu"}}, "structure": {"cell": {"a": 3.168, "c": 18.566}, "sites": [["Zn", "3a", 0, 0, 0], ["Mo", "3b", 0, 0, 0.5], ["O", "6c", 0, 0, 0.1075]], "relaxed_in": "r²SCAN+U (U = 2.7 eV on Mo)", "starting_structure": "a calculated one from the Alexandria database"}, "ground_state": {"method": "r²SCAN+U", "program": "dft", "energy_above_hull_meV_per_atom": 293, "magnetic_order": "antiferromagnetic"}, "notes_on_the_results": {"notes": ["In r²SCAN+U the crystal has no gap, so any laser would be in resonance.", "Its harmonic spectrum, by frozen waves in a larger cell than the primitive one, has a mode of 153i cm⁻¹ at q = (0, 1/2, 1), so the crystal may distort at 0 K, and all of this is for the undistorted structure. r²SCAN can invent an imaginary mode in a magnetic metal: in our test it gave a stable ferromagnet (hcp Co) a large one, in two programs. But 12% of the modes in its spectrum are imaginary, against 1% in that test.", "The remaining notes are on the crystal's structure and ground state.", "The lowest calculated mixture of competing phases rests on the fitted energy of Mo, with which that metal's compounds are usually off by 0.1 eV for each of its atoms, and seldom by over 0.3. Alloys and other metal-rich compounds of Mo are left out in r²SCAN+U, and one of them might lower the mixture.", "In its magnetic order, a distortion strains the crystal by up to 1.5% and shifts atoms by up to 0.06 Å, which is averaged out in the structure that is given.", "A U works against bonds between atoms of Mo or W, and favours moments in their place. In this crystal, atoms of Mo or W have moments, and their polyhedra share edges or faces. Not all such neighbours really bond. But if these do, their moments, their couplings and the gap may be false, and a form with shorter bonds may be more stable. An oxide may also seem much more stable than it is: of 36 with such moments, the U lowered the energy above the hull in 28, and by over 100 meV per atom in 11.", "The crystal comes out as a metal with its U, which suits insulators: a U favours moments, and an order of charges or orbitals that would open a gap can be missed."]}, "run_times": {"this_property": ["r²SCAN+U finite-difference Γ-point phonons with their ground state (16 atoms, 480 k-points, spin-polarised): 36 min on 16 vCPUs (AMD EPYC)."]}}